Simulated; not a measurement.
{"formula": "K2SO4", "space_group": "Pnma", "property": "the elastic constants, and the bulk, shear and Young's moduli", "method": {"name": "small strains, starting from the crystal as relaxed in AM05", "program": "VASP 6.6.1", "run_in": "AM05", "as_run": ["VASP strained the relaxed crystal, in AM05."], "in_general": "The cell is strained slightly along each independent direction, its atoms are relaxed, and the elastic constants are read from the stresses, in the ground state's own method and magnetic order. The moduli are Hill's means for a dense polycrystal at 0 K. They say how a perfect crystal gives at first, and nothing of when it yields or breaks. Our DFT code, VASP or ABINIT gives the forces and stresses, and our own scripts fit the constants to them. Outside our DFT code they also relax the atoms, and they correct VASP's stress for its cutoff."}, "notes": ["VASP strained the relaxed crystal, in AM05."], "values": {"bulk_modulus_in_GPa": 25, "shear_modulus_in_GPa": 12, "Young's_modulus_in_GPa": 31}, "structure": {"cell": {"a": 7.545, "b": 5.832, "c": 10.199}, "sites": [["K", "4c", 0.0062, 0.25, 0.2014], ["K", "4c", 0.3273, 0.25, 0.9151], ["S", "4c", 0.2699, 0.25, 0.5807], ["O", "4c", 0.1987, 0.25, 0.4436], ["O", "4c", 0.4664, 0.25, 0.579], ["O", "8d", 0.2038, 0.0409, 0.6497]], "relaxed_in": "AM05", "starting_structure": "a measured one from the Crystallography Open Database"}, "notes_on_the_results": {"notes": ["Elastic constants in GPa (atoms relaxed under strains of about 1%, x along a and y in the plane of a and b): C₁₁ = 45.1, C₁₂ = 16.4, C₁₃ = 15.1, C₂₂ = 42.2, C₂₃ = 16.0, C₃₃ = 41.3, C₄₄ = 5.8, C₅₅ = 15.3, C₆₆ = 16.3.", "A polycrystal, by Hill's mean: bulk modulus 24.8 GPa, shear modulus 12.1 GPa, Young's modulus 31.1 GPa, Poisson's ratio 0.29."]}, "run_times": {"this_calculation": ["The learned potential PET-OMat, finite-difference Hessian to precondition DFT's relaxation, 7 runs (28 atoms): 11 to 13 s each on 4 vCPUs (Intel Xeon), summing to 80 s.", "VASP, AM05 relaxation in a fixed cell for the elastic constants, 7 runs (28 atoms, 54 k-points): from 3.7 min (4 steps) to 14 min (5 steps) on 32 vCPUs, summing to 61 min.", "Together these used 33 vCPU-hours."]}}